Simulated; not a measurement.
{"film": "amorphous Ge₂As₃Se₅", "guest": "Pd", "charge": "0", "method": "Plane-wave PAW DFT in our DFT code, at Γ, in fixed periodic cells with one added atom of the guest. Many starts were proposed by a learned potential, and r²SCAN found every structure here, with a cutoff of 330 eV, coarse grids and a held total spin. Energies are single points at those structures, with a free spin and the program's search for lower electronic states, in r²SCAN, r²SCAN+rVV10 and PBEsol at 570 eV, and in HSE06 and DD-PBE0 at 510 eV. (The cutoffs are smooth, and the program's warnings quote their upper ends, 10% higher.) Another method may prefer another site, spin or path than r²SCAN's. DD-PBE0 is PBE0 with 1/ε∞ of exact exchange, here 0.14. A full shell with a wide gap was tested for a magnetic state only in r²SCAN. There is no spin–orbit coupling, and no thermal or zero-point term. A cell's highest filled and lowest empty Kohn–Sham levels are given where they lie at the guest, shifted for its images, which can put them outside the gap.", "cells": "The film is modelled by 6 periodic cells, with no surface, which were chosen from 10 for a low energy and a wide gap. First a learned NEP potential quenched them from the melt at a median rate of about 0.5 K/ps under 0.3 GPa, and the learned PET-MAD-S 1.6 annealed those. r²SCAN, in an earlier build of our DFT code, then aged each by keeping whichever of over 100 local disturbances lowered it, and r²SCAN+rVV10 relaxed it to zero stress. This record uses 2 of them.", "check_against_measurements": "This film and charge haven't been checked. In the method's main check, which it missed, singly charged ions' barriers in SiO₂ and As₂Se₃ were about a quarter too low. Six looser comparisons were from 56% too low to 31% too high, and four disputed or doubtful measurements were missed by factors of 2 to 9.", "known_errors": "Cells' barriers scatter by a median 21% of their mean. A missed chain leaves a barrier too high, and a missed site too low. Searched twice as hard from another seed, 11 barriers under 2.8 eV moved by a mean of 7% (37% at worst). Higher ones are usually too high: 11 moved by a mean of 12% (39% at worst), mostly downwards. The RPA, at r²SCAN's structures, differed from 113 full shells' barriers by a mean of 4%, and VASP's r²SCAN from 14 barriers by 1%. In cells four times as large, 9 barriers at charge +1 moved by a mean of 1.4%, and 3 other saddles weren't found again. Real films have rarer and deeper traps, and other defects, than a few small cells do.", "film_alone": {"atoms_in_a_cell": {"As": 30, "Ge": 20, "Se": 50}, "density_g_per_cm3": 4.48, "r²SCAN_permittivity_at_Γ_as_a_median_of_three_cells": {"static": 9.21, "optical": 6.99}, "gap_at_Γ_eV": {"r²SCAN": 1.32, "r²SCAN+rVV10": 1.31, "PBEsol": 1.06, "HSE06": 1.78, "DD-PBE0": 1.85}, "flaws_summed_over_these_cells": {"As with 4 bonds": 1, "Ge with 3 bonds": 2, "Ge with 2 bonds": 2, "Se with 3 bonds": 3, "Se with 1 bonds": 2}}, "definitions": "A cell's barrier is the highest top on the lowest chain of hops found that takes the guest from its lowest site to a site at least 10 Å away, and counts from the lowest site. The search, in r²SCAN, pulled the guest from the low sites in many directions, ran elastic bands between some of them, converged the saddles that mattered, and relaxed to both sides of each. The other methods were run only at the first site and r²SCAN's one or two highest tops, so they can miss their own highest. It's that atom's own barrier, with no field and no other defect. The charge is the whole cell's, and the barrier has no correction for its images. The film's strain energy is that of its atoms as they stand, with the guest taken away, over the untouched film. Its lasting change compares the last site with the first, each emptied and relaxed. Two of the film's atoms count as bonded up to 0.33 Å over their covalent radii's sum, unless both are Si, Ge, B or P and they share two or more N, O or C neighbours. A bond is listed as broken or made only if their distance also changes by over 0.5 Å, and a metal's contacts with metals, Si or Ge aren't listed.", "this_charge's_mean_energy_over_the_stablest_at_mid-gap_eV": {"r²SCAN": 0.0, "HSE06": 0.0}, "mean_barrier_eV": {"r²SCAN": 1.25, "r²SCAN+rVV10": 1.25, "PBEsol": 1.15, "HSE06": 1.34, "DD-PBE0": 1.26}, "methods_spread_percent_of_r²SCAN's": 15, "methods_agree_on_the_cells'_order": true, "rates": {"about": "log₁₀ of the rate a second of such a move, from each method's mean barrier, with an assumed prefactor of 10¹³ a second, no field, and the film and the charge unchanged. An error of 0.2 eV is 1.5 powers of ten at 400 °C.", "100 °C": {"r²SCAN": -3.9, "r²SCAN+rVV10": -3.9, "PBEsol": -2.5, "HSE06": -5.1, "DD-PBE0": -4.0, "r²SCAN's_slowest_and_fastest_cells": [-7.9, 0.2]}, "400 °C": {"r²SCAN": 3.6, "r²SCAN+rVV10": 3.6, "PBEsol": 4.4, "HSE06": 3.0, "DD-PBE0": 3.6, "r²SCAN's_slowest_and_fastest_cells": [1.4, 5.9]}}, "by_cell": {"cell 1": {"search": "175 pulls and 20 bands met 100 sites and 19 converged saddles, in 9,896 force calls, of which the last 4,240 gained little or nothing.", "barrier_eV": {"r²SCAN": 0.95, "r²SCAN+rVV10": 0.95, "PBEsol": 0.77, "HSE06": 0.95, "DD-PBE0": 0.9}, "r²SCAN": {"lowest_site": {"film's_bonds_changed": {"broken": {"As–Se": 1, "Ge–Se": 1}, "made": {"As–Se": 1, "Ge–Se": 1}}, "neighbours_Å": "As 2.41, Se 2.43, Se 2.44, Se 2.61", "guest's_Bader_charge_e": 0.09, "cell's_moment_μB": 0, "film's_strain_energy_eV": 1.13, "atoms_within_3.6_Å_of_the_guest_xyz": "As 0.04 1.85 1.54; Se -2.18 0.63 -0.87; Se 2.00 -0.77 1.16; Se -0.56 -2.47 -0.61; As 0.65 -2.78 1.45; As 0.95 0.26 3.22; Ge -2.26 1.33 2.20; Se -2.72 -1.00 1.95"}, "highest_top": {"distance_from_the_lowest_site_Å": 3.2, "film's_bonds_changed_since_then": {"broken": {"Ge–Se": 1}, "made": {"As–Se": 1, "Ge–Se": 1}}, "neighbours_Å": "As 2.42, Se 2.62, Se 2.62, As 2.80, As 2.86, Se 2.99", "guest's_Bader_charge_e": 0.01, "cell's_moment_μB": 0, "film's_strain_energy_eV": -0.08, "atoms_within_3.6_Å_of_the_guest_xyz": "As -1.44 -1.25 1.48; Se -1.67 1.61 -1.21; Se 2.60 0.04 0.28; As 1.81 1.80 -1.15; As 0.79 0.22 -2.74; Se 0.09 1.75 2.42; Se 0.78 -3.48 0.22"}, "hops": [{"top_eV": 0.95, "neighbours_at_the_top_Å": "As 2.42, Se 2.62, Se 2.62, As 2.80, As 2.86, Se 2.99", "next_site_eV": 0.4, "neighbours_there_Å": "Ge 2.42, As 2.43, Se 2.47, Se 2.49", "guest_moves_Å": 4.6, "film's_largest_move_Å": 1.2, "lesser_sites_passed": 3}, {"top_eV": 0.66, "neighbours_at_the_top_Å": "Ge 2.35, As 2.43, Se 2.47, Se 2.94, Se 3.11", "next_site_eV": 0.4, "neighbours_there_Å": "As 2.40, Se 2.47, Ge 2.48, Se 2.52, As 2.90", "guest_moves_Å": 1.3, "film's_largest_move_Å": 0.9}, {"top_eV": 0.77, "neighbours_at_the_top_Å": "Ge 2.46, As 2.48, Se 2.48, As 2.61", "next_site_eV": 0.47, "neighbours_there_Å": "Se 2.46, Ge 2.46, As 2.47, Se 2.50, As 3.12", "guest_moves_Å": 2.2, "film's_largest_move_Å": 0.9, "lesser_sites_passed": 1}, {"top_eV": 0.66, "neighbours_at_the_top_Å": "As 2.49, As 2.57, Se 2.60, Ge 2.61, Se 2.65", "next_site_eV": 0.47, "neighbours_there_Å": "As 2.50, As 2.53, Se 2.54, Ge 2.60, Se 2.95", "guest_moves_Å": 2.2, "film's_largest_move_Å": 1.2, "lesser_sites_passed": 1}, {"top_eV": 0.76, "neighbours_at_the_top_Å": "As 2.35, Se 2.43, Se 2.46", "next_site_eV": 0.51, "neighbours_there_Å": "Ge 2.38, Se 2.52, As 2.55, Se 2.65, Se 2.72", "guest_moves_Å": 2.5, "film's_largest_move_Å": 1.0, "lesser_sites_passed": 1}, {"top_eV": 0.78, "neighbours_at_the_top_Å": "Ge 2.36, Se 2.41, Se 2.66, Se 2.68", "next_site_eV": 0.61, "neighbours_there_Å": "Se 2.41, Ge 2.45, Se 2.52, Se 2.68", "guest_moves_Å": 1.7, "film's_largest_move_Å": 0.7}], "film's_bonds_changed_at_the_end": {"broken": {"Ge–Se": 1}, "made": {"As–Se": 1, "Ge–Se": 1}}, "lasting_change_in_the_film_eV": -0.09}}, "cell 2": {"search": "189 pulls and 6 bands met 174 sites and 34 converged saddles, in 16,136 force calls, of which the last 3,955 gained little or nothing.", "barrier_eV": {"r²SCAN": 1.55, "r²SCAN+rVV10": 1.55, "PBEsol": 1.53, "HSE06": 1.72, "DD-PBE0": 1.62}, "r²SCAN": {"lowest_site": {"film's_bonds_changed": {"broken": {"As–As": 1, "As–Se": 1}, "made": {"As–Se": 1}}, "neighbours_Å": "Se 2.40, As 2.46, As 2.52, Se 2.54", "guest's_Bader_charge_e": 0.02, "cell's_moment_μB": 0, "film's_strain_energy_eV": 1.09, "atoms_within_3.6_Å_of_the_guest_xyz": "Se 1.88 -1.29 -0.76; As -0.32 0.40 -2.40; As 0.10 0.08 2.51; Se -2.28 1.01 0.53; As -1.11 -1.91 -2.84"}, "highest_top": {"distance_from_the_lowest_site_Å": 7.2, "film's_bonds_changed_since_then": {"broken": {"As–Se": 1, "As–Ge": 1, "Ge–Se": 1}, "made": {"As–As": 1, "As–Se": 2, "Ge–Ge": 1}}, "neighbours_Å": "As 2.40, As 2.52, Se 2.81, Se 3.09", "guest's_Bader_charge_e": 0.02, "cell's_moment_μB": 0, "film's_strain_energy_eV": 0.88, "atoms_within_3.6_Å_of_the_guest_xyz": "As -0.56 -2.16 -0.87; As -1.40 -0.86 1.91; Se 0.09 0.84 -2.68; Se -1.99 2.34 -0.37; Se 1.46 2.63 1.14; Se 3.08 0.28 -1.01"}, "hops": [{"top_eV": 0.93, "top_is": "the highest point of a pull or a band, as no saddle converged", "neighbours_at_the_top_Å": "Se 2.41, As 2.47, As 2.48, As 2.50", "next_site_eV": 0.23, "neighbours_there_Å": "Ge 2.42, As 2.49, Se 2.58, Se 2.59, As 2.61, As 2.67", "guest_moves_Å": 2.5, "film's_largest_move_Å": 1.5, "lesser_sites_passed": 1}, {"top_eV": 1.21, "neighbours_at_the_top_Å": "As 2.46, As 2.50, Se 2.52, Se 2.82, Ge 2.86, Se 2.88, As 3.01, As 3.09", "next_site_eV": 0.49, "neighbours_there_Å": "Se 2.41, As 2.44, Se 2.49, As 2.52, Ge 2.83", "guest_moves_Å": 2.3, "film's_largest_move_Å": 1.8, "lesser_sites_passed": 2}, {"top_eV": 1.55, "neighbours_at_the_top_Å": "As 2.40, As 2.52, Se 2.81, Se 3.09", "next_site_eV": 1.17, "neighbours_there_Å": "As 2.50, Se 2.50, As 2.51, Se 2.94, Se 2.99", "guest_moves_Å": 4.2, "film's_largest_move_Å": 1.9, "lesser_sites_passed": 5}, {"top_eV": 1.53, "neighbours_at_the_top_Å": "Se 2.48, Ge 2.56, As 2.67, Se 2.69, Se 2.73", "next_site_eV": 0.82, "neighbours_there_Å": "Ge 2.41, Se 2.43, Se 2.46, As 2.63", "guest_moves_Å": 1.3, "film's_largest_move_Å": 1.2}, {"top_eV": 1.4, "neighbours_at_the_top_Å": "Ge 2.36, Se 2.42, Se 2.44, Se 2.94", "next_site_eV": 0.63, "neighbours_there_Å": "Ge 2.39, Se 2.41, As 2.42, Se 2.59", "guest_moves_Å": 3.2, "film's_largest_move_Å": 0.8, "lesser_sites_passed": 2}, {"top_eV": 1.26, "top_is": "a site with next to no barrier beside it", "neighbours_at_the_top_Å": "Se 2.47, Ge 2.49, As 2.52, Se 2.55", "next_site_eV": 1.26, "neighbours_there_Å": "Se 2.47, Ge 2.49, As 2.52, Se 2.55", "guest_moves_Å": 3.5, "film's_largest_move_Å": 0.7, "lesser_sites_passed": 1}], "film's_bonds_changed_at_the_end": {"broken": {"As–Se": 1, "Ge–Se": 2}, "made": {"As–Se": 3, "Ge–Ge": 1}}, "lasting_change_in_the_film_eV": 0.53}}}, "doubts": ["Some of these results are doubtful; see the notes after them."], "notes_on_the_results": {"doubts": ["At the lowest site in cell 1, the guest binds to or undoes a flaw of the cell's own (As with 4 bonds, Ge with 2 bonds, Se with 1 bonds), which may hold some of the charge, and may be rarer in a real film.", "At the lowest site in cell 2, the guest binds to or undoes a flaw of the cell's own (Se with 1 bonds, Se with 3 bonds), which may hold some of the charge, and may be rarer in a real film.", "In cell 2 the guest leaves the film damaged, so a lower way probably exists, which may be a collective one."]}, "run_times": ["further relaxations at one charge, in r²SCAN at the searches' cutoff, in our DFT code, 2 runs (101 atoms): 210 to 225 s each on one H100.", "a stretch of the search for hops, in r²SCAN at the searches' cutoff, in our DFT code, 2 runs (101 atoms): 1,443 to 2,093 s each on one H100.", "bands that could complete a lower chain, in r²SCAN at the searches' cutoff, in our DFT code (101 atoms): 40 s on one H100.", "single points in r²SCAN, with the search for lower states, in our DFT code, 8 runs (100 to 101 atoms): 362 to 3,018 s each on 8 vCPUs (AMD EPYC 9755).", "single points in r²SCAN, then r²SCAN+rVV10, then PBEsol, with the search for lower states, in our DFT code, 6 runs (101 atoms): 685 to 1,047 s each on 8 vCPUs (AMD EPYC 9755).", "single points in HSE06, then DD-PBE0, with the search for lower states, in our DFT code, 6 runs (101 atoms): 50 to 75 s each on one H100.", "relaxations of the film with the guest taken out, in r²SCAN at the searches' cutoff, in our DFT code, 2 runs (100 atoms): 814 to 1,232 s each on 4 vCPUs (AMD EPYC 9755)."]}